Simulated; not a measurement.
{"material": "amorphous Y₀.₈B₀.₂O₁.₅ on 4H-SiC", "family": "amorphous insulators on GaN and silicon carbide", "design": {"channel": "4H-SiC", "host": "Y", "guest": "B", "share": 0.2, "nitrogen": 0}, "what": "one periodic stack of amorphous Y₀.₈B₀.₂O₁.₅ and 4H-SiC(0001), with two interfaces", "formula": "Y32B8C120H24O72Si120", "method": "Quenched from the melt with the learned potential PET-MAD, and partly relaxed in r²SCAN with the channel's inner planes held. The barriers use this stack's line-up, HSE06 edges for the channel, and dielectric-dependent PBE0 edges for the vibrating glass. The channel is two mirrored halves, whose backs are capped with hydrogen and face each other across a gap.", "check_against_measurements": {"summary": "Barriers for holes were compared with 18 photoemission values from three groups, mostly of simple oxides on GaN. A change of insulator within one group's values was 0.63 eV off, against 1.03 eV for predicting no change, but among the metal oxides alone it was hardly better than predicting no change. Barriers for electrons failed the same check (1.6 eV off, no better than no change), and oxynitrides, the interface's own dipole and the other properties are unchecked.", "properties": {"barrier for holes": {"bar": "missed, with an error in a change of 0.63 eV, where 0.5 was allowed and predicting no change gives 1.03", "least_change_taken_as_resolved": "0.65 eV"}}, "failed": {"barrier for electrons": "an error in a change of 1.63 eV, against a bar of 0.50 and 1.60 for predicting no change"}}, "known_limit": "Against 12 measured cases on GaN and SiC, ten of this method's conduction edges were within about 0.8 eV, as often high as low. MgO's was about 3 eV too low, and that of an oxide of Al and Ti 1.5 eV too high. So a change in the barrier for electrons between insulators was no better than predicting none.", "caveats": ["By our own rule, a cell is partly crystallised if its cations' strongest Bragg peak is over half a perfect crystal's. Glassy ones have 0.15 to 0.4 of it, and some lie between.", "The hybrid's gaps of these glasses can miss those of real films by about 2 eV either way. Silica's is 9.9 eV against a measured 8.9 (Afanas'ev and Stesmans, 2000), and MgO's barriers on GaN are 2.3 eV for holes and 0.1 for electrons, against a measured 1.2 and 2.8 (Supardan and colleagues, 2019)."], "quench_ps": 13.8, "partly_crystallised": false, "strongest_bragg_peak_of_the_cations": 0.285, "barriers_ev": {"electrons": 0.831, "holes": 2.13}, "r2scan_gap_at_one_k_point_ev": 1.37, "largest_force_left_ev_angstrom": 0.098, "structure_from_learned_potential": {"lattice_angstrom": [[9.228, 5.328, 0.0], [-9.228, 5.328, 0.0], [0.0, 0.0, 45.103]], "sites_fractional": [["Si", 0.0017, 0.5027, 0.6087], ["Si", 0.1691, 0.834, 0.6078], ["Si", 0.0012, 0.0048, 0.6074], ["Si", 0.1685, 0.3391, 0.608], ["Si", 0.3348, 0.6706, 0.6092], ["Si", 0.3343, 0.1692, 0.6103], ["Si", 0.5018, 0.5037, 0.6085], ["Si", 0.6705, 0.839, 0.6086], ["Si", 0.5071, 0.007, 0.6086], ["Si", 0.6667, 0.3358, 0.6095], ["Si", 0.833, 0.6678, 0.6045], ["Si", 0.839, 0.1702, 0.6063], ["C", 0.1677, 0.6686, 0.5936], ["C", 0.3356, 0.003, 0.5947], ["C", 0.1692, 0.1703, 0.5944], ["C", 0.336, 0.5044, 0.594], ["C", 0.503, 0.8372, 0.5946], ["C", 0.5003, 0.3348, 0.5945], ["C", 0.6672, 0.6709, 0.5935], ["C", 0.835, 0.0012, 0.5928], ["C", 0.6707, 0.1722, 0.5936], ["C", 0.8334, 0.5003, 0.5939], ["C", 0.0029, 0.837, 0.5935], ["C", 0.0032, 0.3382, 0.5929], ["Si", 0.167, 0.6668, 0.5522], ["Si", 0.3339, 0.0009, 0.5526], ["Si", 0.1675, 0.1675, 0.5524], ["Si", 0.3335, 0.5007, 0.5524], ["Si", 0.5004, 0.8339, 0.5526], ["Si", 0.4997, 0.333, 0.5526], ["Si", 0.6665, 0.6673, 0.5518], ["Si", 0.8333, 0.9999, 0.5516], ["Si", 0.6671, 0.1678, 0.5521], ["Si", 0.833, 0.4994, 0.552], ["Si", 0.0002, 0.8336, 0.5517], ["Si", 0.0008, 0.3346, 0.5518], ["C", 0.1667, 0.5, 0.5379], ["C", 0.3333, 0.8333, 0.5379], ["C", 0.1667, 1.0, 0.5379], ["C", 0.3333, 0.3333, 0.5379], ["C", 0.5, 0.6667, 0.5379], ["C", 0.5, 0.1667, 0.5379], ["C", 0.6667, 0.5, 0.5379], ["C", 0.8333, 0.8333, 0.5379], ["C", 0.6667, 1.0, 0.5379], ["C", 0.8333, 0.3333, 0.5379], ["C", 0.0, 0.6667, 0.5379], ["C", 0.0, 0.1667, 0.5379], ["Si", 0.1667, 0.5, 0.4959], ["Si", 0.3333, 0.8333, 0.4959], ["Si", 0.1667, 1.0, 0.4959], ["Si", 0.3333, 0.3333, 0.4959], ["Si", 0.5, 0.6667, 0.4959], ["Si", 0.5, 0.1667, 0.4959], ["Si", 0.6667, 0.5, 0.4959], ["Si", 0.8333, 0.8333, 0.4959], ["Si", 0.6667, 1.0, 0.4959], ["Si", 0.8333, 0.3333, 0.4959], ["Si", 0.0, 0.6667, 0.4959], ["Si", 0.0, 0.1667, 0.4959], ["C", 0.1667, 0.6667, 0.482], ["C", 0.3333, 0.0, 0.482], ["C", 0.1667, 0.1667, 0.482], ["C", 0.3333, 0.5, 0.482], ["C", 0.5, 0.8333, 0.482], ["C", 0.5, 0.3333, 0.482], ["C", 0.6667, 0.6667, 0.482], ["C", 0.8333, 0.0, 0.482], ["C", 0.6667, 0.1667, 0.482], ["C", 0.8333, 0.5, 0.482], ["C", 0.0, 0.8333, 0.482], ["C", 0.0, 0.3333, 0.482], ["Si", 0.1667, 0.6667, 0.4401], ["Si", 0.3333, 0.0, 0.4401], ["Si", 0.1667, 0.1667, 0.4401], ["Si", 0.3333, 0.5, 0.4401], ["Si", 0.5, 0.8333, 0.4401], ["Si", 0.5, 0.3333, 0.4401], ["Si", 0.6667, 0.6667, 0.4401], ["Si", 0.8333, 0.0, 0.4401], ["Si", 0.6667, 0.1667, 0.4401], ["Si", 0.8333, 0.5, 0.4401], ["Si", 0.0, 0.8333, 0.4401], ["Si", 0.0, 0.3333, 0.4401], ["C", 1.0, 0.5, 0.4263], ["C", 0.1667, 0.8333, 0.4263], ["C", 0.0, 0.0, 0.4263], ["C", 0.1667, 0.3333, 0.4263], ["C", 0.3333, 0.6667, 0.4263], ["C", 0.3333, 0.1667, 0.4263], ["C", 0.5, 0.5, 0.4263], ["C", 0.6667, 0.8333, 0.4263], ["C", 0.5, 1.0, 0.4263], ["C", 0.6667, 0.3333, 0.4263], ["C", 0.8333, 0.6667, 0.4263], ["C", 0.8333, 0.1667, 0.4263], ["Si", 1.0, 0.5, 0.3843], ["Si", 0.1667, 0.8333, 0.3843], ["Si", 0.0, 0.0, 0.3843], ["Si", 0.1667, 0.3333, 0.3843], ["Si", 0.3333, 0.6667, 0.3843], ["Si", 0.3333, 0.1667, 0.3843], ["Si", 0.5, 0.5, 0.3843], ["Si", 0.6667, 0.8333, 0.3843], ["Si", 0.5, 1.0, 0.3843], ["Si", 0.6667, 0.3333, 0.3843], ["Si", 0.8333, 0.6667, 0.3843], ["Si", 0.8333, 0.1667, 0.3843], ["C", 0.1667, 0.6667, 0.3703], ["C", 0.3333, 0.0, 0.3703], ["C", 0.1667, 0.1667, 0.3703], ["C", 0.3333, 0.5, 0.3703], ["C", 0.5, 0.8333, 0.3703], ["C", 0.5, 0.3333, 0.3703], ["C", 0.6667, 0.6667, 0.3703], ["C", 0.8333, 0.0, 0.3703], ["C", 0.6667, 0.1667, 0.3703], ["C", 0.8333, 0.5, 0.3703], ["C", 0.0, 0.8333, 0.3703], ["C", 0.0, 0.3333, 0.3703], ["H", 0.1667, 0.6667, 0.3466], ["H", 0.3333, 0.0, 0.3466], ["H", 0.1667, 0.1667, 0.3466], ["H", 0.3333, 0.5, 0.3466], ["H", 0.5, 0.8333, 0.3466], ["H", 0.5, 0.3333, 0.3466], ["H", 0.6667, 0.6667, 0.3466], ["H", 0.8333, 0.0, 0.3466], ["H", 0.6667, 0.1667, 0.3466], ["H", 0.8333, 0.5, 0.3466], ["H", 0.0, 0.8333, 0.3466], ["H", 0.0, 0.3333, 0.3466], ["Si", 0.9988, 0.5052, 0.0001], ["Si", 0.1678, 0.833, 0.9979], ["Si", 0.997, 0.9967, 0.9989], ["Si", 0.1567, 0.327, 0.9997], ["Si", 0.331, 0.6642, 0.9974], ["Si", 0.3324, 0.1685, 0.9994], ["Si", 0.4995, 0.5009, 0.0008], ["Si", 0.6622, 0.835, 0.0015], ["Si", 0.4986, 0.9975, 0.0027], ["Si", 0.6676, 0.3334, 0.9972], ["Si", 0.8331, 0.6682, 1.0], ["Si", 0.8191, 0.1535, 0.0015], ["C", 0.1678, 0.6677, 0.0133], ["C", 0.3315, 0.0005, 0.0129], ["C", 0.164, 0.1647, 0.0134], ["C", 0.3277, 0.4962, 0.0129], ["C", 0.4948, 0.829, 0.015], ["C", 0.5007, 0.3332, 0.0129], ["C", 0.666, 0.669, 0.0138], ["C", 0.8315, 0.9966, 0.0148], ["C", 0.6626, 0.1669, 0.0147], ["C", 0.8305, 0.5001, 0.0136], ["C", 0.0016, 0.8331, 0.0132], ["C", 0.9899, 0.3288, 0.0126], ["Si", 0.1672, 0.6672, 0.0553], ["Si", 0.3325, 0.9999, 0.0555], ["Si", 0.1664, 0.1664, 0.0555], ["Si", 0.3321, 0.4995, 0.0553], ["Si", 0.4985, 0.8317, 0.0563], ["Si", 0.5003, 0.333, 0.0553], ["Si", 0.6668, 0.6674, 0.0559], ["Si", 0.8333, 0.9994, 0.0563], ["Si", 0.6664, 0.1676, 0.0562], ["Si", 0.8326, 0.4998, 0.0555], ["Si", 0.0007, 0.8331, 0.0553], ["Si", 0.998, 0.3325, 0.0554], ["C", 0.1667, 0.5, 0.0697], ["C", 0.3333, 0.8333, 0.0697], ["C", 0.1667, 1.0, 0.0697], ["C", 0.3333, 0.3333, 0.0697], ["C", 0.5, 0.6667, 0.0697], ["C", 0.5, 0.1667, 0.0697], ["C", 0.6667, 0.5, 0.0697], ["C", 0.8333, 0.8333, 0.0697], ["C", 0.6667, 1.0, 0.0697], ["C", 0.8333, 0.3333, 0.0697], ["C", 0.0, 0.6667, 0.0697], ["C", 0.0, 0.1667, 0.0697], ["Si", 0.1667, 0.5, 0.1116], ["Si", 0.3333, 0.8333, 0.1116], ["Si", 0.1667, 1.0, 0.1116], ["Si", 0.3333, 0.3333, 0.1116], ["Si", 0.5, 0.6667, 0.1116], ["Si", 0.5, 0.1667, 0.1116], ["Si", 0.6667, 0.5, 0.1116], ["Si", 0.8333, 0.8333, 0.1116], ["Si", 0.6667, 1.0, 0.1116], ["Si", 0.8333, 0.3333, 0.1116], ["Si", 0.0, 0.6667, 0.1116], ["Si", 0.0, 0.1667, 0.1116], ["C", 0.1667, 0.6667, 0.1256], ["C", 0.3333, 0.0, 0.1256], ["C", 0.1667, 0.1667, 0.1256], ["C", 0.3333, 0.5, 0.1256], ["C", 0.5, 0.8333, 0.1256], ["C", 0.5, 0.3333, 0.1256], ["C", 0.6667, 0.6667, 0.1256], ["C", 0.8333, 0.0, 0.1256], ["C", 0.6667, 0.1667, 0.1256], ["C", 0.8333, 0.5, 0.1256], ["C", 0.0, 0.8333, 0.1256], ["C", 0.0, 0.3333, 0.1256], ["Si", 0.1667, 0.6667, 0.1675], ["Si", 0.3333, 0.0, 0.1675], ["Si", 0.1667, 0.1667, 0.1675], ["Si", 0.3333, 0.5, 0.1675], ["Si", 0.5, 0.8333, 0.1675], ["Si", 0.5, 0.3333, 0.1675], ["Si", 0.6667, 0.6667, 0.1675], ["Si", 0.8333, 0.0, 0.1675], ["Si", 0.6667, 0.1667, 0.1675], ["Si", 0.8333, 0.5, 0.1675], ["Si", 0.0, 0.8333, 0.1675], ["Si", 0.0, 0.3333, 0.1675], ["C", 1.0, 0.5, 0.1813], ["C", 0.1667, 0.8333, 0.1813], ["C", 0.0, 0.0, 0.1813], ["C", 0.1667, 0.3333, 0.1813], ["C", 0.3333, 0.6667, 0.1813], ["C", 0.3333, 0.1667, 0.1813], ["C", 0.5, 0.5, 0.1813], ["C", 0.6667, 0.8333, 0.1813], ["C", 0.5, 1.0, 0.1813], ["C", 0.6667, 0.3333, 0.1813], ["C", 0.8333, 0.6667, 0.1813], ["C", 0.8333, 0.1667, 0.1813], ["Si", 1.0, 0.5, 0.2233], ["Si", 0.1667, 0.8333, 0.2233], ["Si", 0.0, 0.0, 0.2233], ["Si", 0.1667, 0.3333, 0.2233], ["Si", 0.3333, 0.6667, 0.2233], ["Si", 0.3333, 0.1667, 0.2233], ["Si", 0.5, 0.5, 0.2233], ["Si", 0.6667, 0.8333, 0.2233], ["Si", 0.5, 1.0, 0.2233], ["Si", 0.6667, 0.3333, 0.2233], ["Si", 0.8333, 0.6667, 0.2233], ["Si", 0.8333, 0.1667, 0.2233], ["C", 0.1667, 0.6667, 0.2373], ["C", 0.3333, 0.0, 0.2373], ["C", 0.1667, 0.1667, 0.2373], ["C", 0.3333, 0.5, 0.2373], ["C", 0.5, 0.8333, 0.2373], ["C", 0.5, 0.3333, 0.2373], ["C", 0.6667, 0.6667, 0.2373], ["C", 0.8333, 0.0, 0.2373], ["C", 0.6667, 0.1667, 0.2373], ["C", 0.8333, 0.5, 0.2373], ["C", 0.0, 0.8333, 0.2373], ["C", 0.0, 0.3333, 0.2373], ["H", 0.1667, 0.6667, 0.261], ["H", 0.3333, 0.0, 0.261], ["H", 0.1667, 0.1667, 0.261], ["H", 0.3333, 0.5, 0.261], ["H", 0.5, 0.8333, 0.261], ["H", 0.5, 0.3333, 0.261], ["H", 0.6667, 0.6667, 0.261], ["H", 0.8333, 0.0, 0.261], ["H", 0.6667, 0.1667, 0.261], ["H", 0.8333, 0.5, 0.261], ["H", 0.0, 0.8333, 0.261], ["H", 0.0, 0.3333, 0.261], ["Y", 0.9668, 0.3442, 0.8701], ["O", 0.058, 0.5672, 0.7164], ["O", 0.5966, 0.2628, 0.8682], ["O", 0.1597, 0.8326, 0.6441], ["O", 0.6582, 0.7643, 0.8519], ["Y", 0.7397, 0.2064, 0.6744], ["Y", 0.7066, 0.977, 0.8786], ["O", 0.1806, 0.8352, 0.9613], ["O", 0.3542, 0.9438, 0.8584], ["O", 0.2168, 0.9978, 0.7449], ["O", 0.3766, 0.6481, 0.8992], ["O", 0.7682, 0.1542, 0.7498], ["Y", 0.9891, 0.6686, 0.9299], ["O", 0.3492, 0.3231, 0.8529], ["O", 0.0188, 0.0259, 0.8573], ["Y", 0.934, 0.3159, 0.9404], ["Y", 0.7517, 0.6817, 0.7338], ["O", 0.8118, 0.3625, 0.838], ["O", 0.9516, 0.4317, 0.7833], ["O", 0.7791, 0.8166, 0.6899], ["O", 0.6708, 0.4773, 0.8387], ["O", 0.904, 0.1634, 0.9021], ["Y", 0.6749, 0.687, 0.9343], ["Y", 0.1288, 0.1018, 0.7806], ["O", 0.1633, 0.5185, 0.8492], ["Y", 0.4933, 0.3612, 0.6764], ["O", 0.3579, 0.8233, 0.7093], ["O", 0.2405, 0.5514, 0.7536], ["O", 0.6557, 0.856, 0.9646], ["O", 0.3251, 0.6708, 0.6447], ["O", 0.5905, 0.2393, 0.7926], ["Y", 0.3641, 0.8769, 0.9292], ["Y", 0.4247, 0.9859, 0.8104], ["Y", 0.5863, 0.9356, 0.7324], ["O", 0.2871, 0.3704, 0.6992], ["Y", 0.476, 0.1833, 0.748], ["O", 0.7181, 0.6285, 0.7822], ["Y", 0.3948, 0.4833, 0.7401], ["O", 0.4315, 0.5547, 0.8109], ["O", 0.8501, 0.165, 0.6415], ["B", 0.3252, 0.1572, 0.9328], ["O", 0.5124, 0.4892, 0.9069], ["B", 0.6907, 0.3649, 0.8491], ["O", 0.7927, 0.6116, 0.9049], ["O", 0.8814, 0.6273, 0.6999], ["B", 0.2297, 0.5905, 0.9021], ["O", 0.8334, 0.6737, 0.9637], ["O", 0.3603, 0.2947, 0.766], ["B", 0.1322, 0.0123, 0.7235], ["B", 0.9668, 0.6192, 0.7214], ["B", 0.7137, 0.8795, 0.674], ["O", 0.5176, 0.9884, 0.9667], ["Y", 0.2276, 0.7593, 0.7503], ["O", 0.6856, 0.9775, 0.6878], ["Y", 0.7851, 0.1934, 0.7985], ["O", 0.082, 0.2747, 0.7834], ["O", 0.5213, 0.1682, 0.7005], ["O", 0.0026, 0.5182, 0.9641], ["O", 0.3344, 0.17, 0.6468], ["O", 0.5088, 0.5126, 0.9649], ["B", 0.9431, 0.0487, 0.835], ["O", 0.2484, 0.7464, 0.803], ["Y", 0.6383, 0.7682, 0.8018], ["Y", 0.9499, 0.79, 0.665], ["Y", 0.1989, 0.5035, 0.8013], ["O", 0.6813, 0.8409, 0.6445], ["Y", 0.2741, 0.1006, 0.867], ["O", 0.1777, 0.6856, 0.9023], ["Y", 0.0839, 0.1757, 0.679], ["O", 0.9984, 0.9991, 0.6435], ["O", 0.781, 0.1161, 0.9645], ["O", 0.6672, 0.3379, 0.6458], ["Y", 0.3462, 0.9643, 0.6759], ["O", 0.8686, 0.4124, 0.9061], ["O", 0.134, 0.3176, 0.9635], ["O", 0.52, 0.0228, 0.6443], ["O", 0.1649, 0.3436, 0.6439], ["O", 0.9148, 0.9774, 0.8082], ["O", 0.7908, 0.868, 0.9035], ["O", 0.3344, 0.1787, 0.9629], ["Y", 0.1636, 0.5174, 0.6747], ["O", 0.289, 0.1012, 0.8145], ["Y", 0.3238, 0.4465, 0.9353], ["O", 0.337, 0.6642, 0.9611], ["Y", 0.174, 0.7313, 0.8512], ["O", 0.6786, 0.3314, 0.9611], ["O", 0.2471, 0.2037, 0.916], ["Y", 0.8656, 0.7651, 0.8675], ["O", 0.9736, 0.2924, 0.6948], ["O", 0.6192, 0.9678, 0.8117], ["O", 0.0687, 0.8739, 0.8981], ["O", 0.5149, 0.5113, 0.6438], ["O", 1.0, 0.5037, 0.6445], ["B", 0.6436, 0.9832, 0.9531], ["Y", 0.8558, 0.5549, 0.8008], ["O", 0.9689, 0.6804, 0.749], ["Y", 0.0072, 0.0348, 0.9176], ["O", 0.1333, 0.97, 0.6946], ["Y", 0.4607, 0.3457, 0.8108], ["O", 0.0543, 0.0788, 0.7306], ["O", 0.1434, 0.4457, 0.9084], ["O", 0.9778, 0.708, 0.8349], ["O", 0.4379, 0.9689, 0.7615], ["O", 0.5795, 0.4718, 0.7206], ["O", 0.3998, 0.105, 0.9175], ["Y", 0.4521, 0.5488, 0.8633], ["O", 0.9893, 0.9936, 0.9634], ["Y", 0.6409, 0.3666, 0.9129], ["Y", 0.999, 0.3396, 0.7429], ["O", 0.6078, 0.9688, 0.9222], ["O", 0.8842, 0.1383, 0.8411], ["O", 0.5869, 0.7463, 0.7496]]}, "structure_after_r2scan": {"lattice_angstrom": [[9.228, 5.328, 0.0], [-9.228, 5.328, 0.0], [0.0, 0.0, 45.103]], "sites_fractional": [["Si", 0.0035, 0.5014, 0.6085], ["Si", 0.1716, 0.8318, 0.6077], ["Si", 0.0006, 0.0048, 0.6076], ["Si", 0.1687, 0.3372, 0.608], ["Si", 0.3354, 0.6688, 0.6093], ["Si", 0.3336, 0.1666, 0.6103], ["Si", 0.5014, 0.4996, 0.609], ["Si", 0.6713, 0.838, 0.6084], ["Si", 0.5075, 0.0046, 0.6083], ["Si", 0.6655, 0.3313, 0.6095], ["Si", 0.8315, 0.6648, 0.5983], ["Si", 0.8387, 0.1683, 0.6062], ["C", 0.1684, 0.667, 0.5935], ["C", 0.3359, 0.0012, 0.5948], ["C", 0.1688, 0.1684, 0.5945], ["C", 0.3368, 0.5027, 0.5944], ["C", 0.5035, 0.835, 0.5948], ["C", 0.5004, 0.3323, 0.5948], ["C", 0.6661, 0.6685, 0.5935], ["C", 0.835, 0.9996, 0.5928], ["C", 0.6708, 0.1702, 0.5935], ["C", 0.8334, 0.4982, 0.5943], ["C", 0.0018, 0.8342, 0.5945], ["C", 0.0033, 0.3369, 0.593], ["Si", 0.1678, 0.6664, 0.5521], ["Si", 0.3344, 0.0004, 0.5526], ["Si", 0.1673, 0.1677, 0.5524], ["Si", 0.3335, 0.5001, 0.5526], ["Si", 0.5006, 0.8338, 0.5526], ["Si", 0.499, 0.3319, 0.5527], ["Si", 0.6652, 0.6668, 0.551], ["Si", 0.8333, 0.0002, 0.5516], ["Si", 0.6667, 0.1672, 0.5521], ["Si", 0.8329, 0.4982, 0.5512], ["Si", 0.0007, 0.8339, 0.551], ["Si", 0.0013, 0.3345, 0.5519], ["C", 0.1667, 0.5, 0.5379], ["C", 0.3333, 0.8333, 0.5379], ["C", 0.1667, 1.0, 0.5379], ["C", 0.3333, 0.3333, 0.5379], ["C", 0.5, 0.6667, 0.5379], ["C", 0.5, 0.1667, 0.5379], ["C", 0.6667, 0.5, 0.5379], ["C", 0.8333, 0.8333, 0.5379], ["C", 0.6667, 1.0, 0.5379], ["C", 0.8333, 0.3333, 0.5379], ["C", 0.0, 0.6667, 0.5379], ["C", 0.0, 0.1667, 0.5379], ["Si", 0.1667, 0.5, 0.4959], ["Si", 0.3333, 0.8333, 0.4959], ["Si", 0.1667, 1.0, 0.4959], ["Si", 0.3333, 0.3333, 0.4959], ["Si", 0.5, 0.6667, 0.4959], ["Si", 0.5, 0.1667, 0.4959], ["Si", 0.6667, 0.5, 0.4959], ["Si", 0.8333, 0.8333, 0.4959], ["Si", 0.6667, 1.0, 0.4959], ["Si", 0.8333, 0.3333, 0.4959], ["Si", 0.0, 0.6667, 0.4959], ["Si", 0.0, 0.1667, 0.4959], ["C", 0.1667, 0.6667, 0.482], ["C", 0.3333, 0.0, 0.482], ["C", 0.1667, 0.1667, 0.482], ["C", 0.3333, 0.5, 0.482], ["C", 0.5, 0.8333, 0.482], ["C", 0.5, 0.3333, 0.482], ["C", 0.6667, 0.6667, 0.482], ["C", 0.8333, 0.0, 0.482], ["C", 0.6667, 0.1667, 0.482], ["C", 0.8333, 0.5, 0.482], ["C", 0.0, 0.8333, 0.482], ["C", 0.0, 0.3333, 0.482], ["Si", 0.1667, 0.6667, 0.4401], ["Si", 0.3333, 0.0, 0.4401], ["Si", 0.1667, 0.1667, 0.4401], ["Si", 0.3333, 0.5, 0.4401], ["Si", 0.5, 0.8333, 0.4401], ["Si", 0.5, 0.3333, 0.4401], ["Si", 0.6667, 0.6667, 0.4401], ["Si", 0.8333, 0.0, 0.4401], ["Si", 0.6667, 0.1667, 0.4401], ["Si", 0.8333, 0.5, 0.4401], ["Si", 0.0, 0.8333, 0.4401], ["Si", 0.0, 0.3333, 0.4401], ["C", 1.0, 0.5, 0.4263], ["C", 0.1667, 0.8333, 0.4263], ["C", 0.0, 0.0, 0.4263], ["C", 0.1667, 0.3333, 0.4263], ["C", 0.3333, 0.6667, 0.4263], ["C", 0.3333, 0.1667, 0.4263], ["C", 0.5, 0.5, 0.4263], ["C", 0.6667, 0.8333, 0.4263], ["C", 0.5, 1.0, 0.4263], ["C", 0.6667, 0.3333, 0.4263], ["C", 0.8333, 0.6667, 0.4263], ["C", 0.8333, 0.1667, 0.4263], ["Si", 1.0, 0.5, 0.3843], ["Si", 0.1667, 0.8333, 0.3843], ["Si", 0.0, 0.0, 0.3843], ["Si", 0.1667, 0.3333, 0.3843], ["Si", 0.3333, 0.6667, 0.3843], ["Si", 0.3333, 0.1667, 0.3843], ["Si", 0.5, 0.5, 0.3843], ["Si", 0.6667, 0.8333, 0.3843], ["Si", 0.5, 1.0, 0.3843], ["Si", 0.6667, 0.3333, 0.3843], ["Si", 0.8333, 0.6667, 0.3843], ["Si", 0.8333, 0.1667, 0.3843], ["C", 0.1667, 0.6667, 0.3703], ["C", 0.3333, 0.0, 0.3703], ["C", 0.1667, 0.1667, 0.3703], ["C", 0.3333, 0.5, 0.3703], ["C", 0.5, 0.8333, 0.3703], ["C", 0.5, 0.3333, 0.3703], ["C", 0.6667, 0.6667, 0.3703], ["C", 0.8333, 0.0, 0.3703], ["C", 0.6667, 0.1667, 0.3703], ["C", 0.8333, 0.5, 0.3703], ["C", 0.0, 0.8333, 0.3703], ["C", 0.0, 0.3333, 0.3703], ["H", 0.1667, 0.6667, 0.3466], ["H", 0.3333, 0.0, 0.3466], ["H", 0.1667, 0.1667, 0.3466], ["H", 0.3333, 0.5, 0.3466], ["H", 0.5, 0.8333, 0.3466], ["H", 0.5, 0.3333, 0.3466], ["H", 0.6667, 0.6667, 0.3466], ["H", 0.8333, 0.0, 0.3466], ["H", 0.6667, 0.1667, 0.3466], ["H", 0.8333, 0.5, 0.3466], ["H", 0.0, 0.8333, 0.3466], ["H", 0.0, 0.3333, 0.3466], ["Si", 0.9985, 0.5025, 0.0003], ["Si", 0.1665, 0.8314, 0.9978], ["Si", 0.9981, 0.9976, 0.9993], ["Si", 0.1593, 0.3282, 0.0007], ["Si", 0.3314, 0.666, 0.9985], ["Si", 0.3333, 0.1682, 0.9991], ["Si", 0.498, 0.5006, 0.001], ["Si", 0.6634, 0.8344, 0.0014], ["Si", 0.5009, 0.9977, 0.0025], ["Si", 0.6669, 0.3333, 0.9972], ["Si", 0.8333, 0.6678, 0.9996], ["Si", 0.8208, 0.1542, 0.0016], ["C", 0.1663, 0.6667, 0.0136], ["C", 0.3324, 0.0001, 0.0122], ["C", 0.1657, 0.1647, 0.0136], ["C", 0.3285, 0.4976, 0.0135], ["C", 0.4967, 0.8299, 0.0153], ["C", 0.5001, 0.3331, 0.0128], ["C", 0.666, 0.6679, 0.0136], ["C", 0.8322, 0.9967, 0.0149], ["C", 0.6637, 0.1673, 0.0146], ["C", 0.8306, 0.4998, 0.0133], ["C", 0.0011, 0.8327, 0.0131], ["C", 0.9914, 0.3285, 0.013], ["Si", 0.1667, 0.6671, 0.0554], ["Si", 0.3326, 0.9998, 0.0553], ["Si", 0.1669, 0.1662, 0.0555], ["Si", 0.3323, 0.4998, 0.0555], ["Si", 0.499, 0.8319, 0.0563], ["Si", 0.5002, 0.3329, 0.0552], ["Si", 0.6669, 0.6673, 0.0557], ["Si", 0.8333, 0.9992, 0.0562], ["Si", 0.6664, 0.1676, 0.0561], ["Si", 0.8325, 0.4999, 0.0553], ["Si", 0.0005, 0.8329, 0.0552], ["Si", 0.9978, 0.3322, 0.0556], ["C", 0.1667, 0.5, 0.0697], ["C", 0.3333, 0.8333, 0.0697], ["C", 0.1667, 1.0, 0.0697], ["C", 0.3333, 0.3333, 0.0697], ["C", 0.5, 0.6667, 0.0697], ["C", 0.5, 0.1667, 0.0697], ["C", 0.6667, 0.5, 0.0697], ["C", 0.8333, 0.8333, 0.0697], ["C", 0.6667, 1.0, 0.0697], ["C", 0.8333, 0.3333, 0.0697], ["C", 0.0, 0.6667, 0.0697], ["C", 0.0, 0.1667, 0.0697], ["Si", 0.1667, 0.5, 0.1116], ["Si", 0.3333, 0.8333, 0.1116], ["Si", 0.1667, 1.0, 0.1116], ["Si", 0.3333, 0.3333, 0.1116], ["Si", 0.5, 0.6667, 0.1116], ["Si", 0.5, 0.1667, 0.1116], ["Si", 0.6667, 0.5, 0.1116], ["Si", 0.8333, 0.8333, 0.1116], ["Si", 0.6667, 1.0, 0.1116], ["Si", 0.8333, 0.3333, 0.1116], ["Si", 0.0, 0.6667, 0.1116], ["Si", 0.0, 0.1667, 0.1116], ["C", 0.1667, 0.6667, 0.1256], ["C", 0.3333, 0.0, 0.1256], ["C", 0.1667, 0.1667, 0.1256], ["C", 0.3333, 0.5, 0.1256], ["C", 0.5, 0.8333, 0.1256], ["C", 0.5, 0.3333, 0.1256], ["C", 0.6667, 0.6667, 0.1256], ["C", 0.8333, 0.0, 0.1256], ["C", 0.6667, 0.1667, 0.1256], ["C", 0.8333, 0.5, 0.1256], ["C", 0.0, 0.8333, 0.1256], ["C", 0.0, 0.3333, 0.1256], ["Si", 0.1667, 0.6667, 0.1675], ["Si", 0.3333, 0.0, 0.1675], ["Si", 0.1667, 0.1667, 0.1675], ["Si", 0.3333, 0.5, 0.1675], ["Si", 0.5, 0.8333, 0.1675], ["Si", 0.5, 0.3333, 0.1675], ["Si", 0.6667, 0.6667, 0.1675], ["Si", 0.8333, 0.0, 0.1675], ["Si", 0.6667, 0.1667, 0.1675], ["Si", 0.8333, 0.5, 0.1675], ["Si", 0.0, 0.8333, 0.1675], ["Si", 0.0, 0.3333, 0.1675], ["C", 1.0, 0.5, 0.1813], ["C", 0.1667, 0.8333, 0.1813], ["C", 0.0, 0.0, 0.1813], ["C", 0.1667, 0.3333, 0.1813], ["C", 0.3333, 0.6667, 0.1813], ["C", 0.3333, 0.1667, 0.1813], ["C", 0.5, 0.5, 0.1813], ["C", 0.6667, 0.8333, 0.1813], ["C", 0.5, 1.0, 0.1813], ["C", 0.6667, 0.3333, 0.1813], ["C", 0.8333, 0.6667, 0.1813], ["C", 0.8333, 0.1667, 0.1813], ["Si", 1.0, 0.5, 0.2233], ["Si", 0.1667, 0.8333, 0.2233], ["Si", 0.0, 0.0, 0.2233], ["Si", 0.1667, 0.3333, 0.2233], ["Si", 0.3333, 0.6667, 0.2233], ["Si", 0.3333, 0.1667, 0.2233], ["Si", 0.5, 0.5, 0.2233], ["Si", 0.6667, 0.8333, 0.2233], ["Si", 0.5, 1.0, 0.2233], ["Si", 0.6667, 0.3333, 0.2233], ["Si", 0.8333, 0.6667, 0.2233], ["Si", 0.8333, 0.1667, 0.2233], ["C", 0.1667, 0.6667, 0.2373], ["C", 0.3333, 0.0, 0.2373], ["C", 0.1667, 0.1667, 0.2373], ["C", 0.3333, 0.5, 0.2373], ["C", 0.5, 0.8333, 0.2373], ["C", 0.5, 0.3333, 0.2373], ["C", 0.6667, 0.6667, 0.2373], ["C", 0.8333, 0.0, 0.2373], ["C", 0.6667, 0.1667, 0.2373], ["C", 0.8333, 0.5, 0.2373], ["C", 0.0, 0.8333, 0.2373], ["C", 0.0, 0.3333, 0.2373], ["H", 0.1667, 0.6667, 0.261], ["H", 0.3333, 0.0, 0.261], ["H", 0.1667, 0.1667, 0.261], ["H", 0.3333, 0.5, 0.261], ["H", 0.5, 0.8333, 0.261], ["H", 0.5, 0.3333, 0.261], ["H", 0.6667, 0.6667, 0.261], ["H", 0.8333, 0.0, 0.261], ["H", 0.6667, 0.1667, 0.261], ["H", 0.8333, 0.5, 0.261], ["H", 0.0, 0.8333, 0.261], ["H", 0.0, 0.3333, 0.261], ["Y", 0.9789, 0.3295, 0.8702], ["O", 0.059, 0.554, 0.7164], ["O", 0.6164, 0.2447, 0.8673], ["O", 0.1614, 0.8294, 0.644], ["O", 0.6492, 0.7397, 0.8517], ["Y", 0.7388, 0.1962, 0.6744], ["Y", 0.7064, 0.9645, 0.8785], ["O", 0.1762, 0.83, 0.9611], ["O", 0.3497, 0.9253, 0.8578], ["O", 0.2215, 0.9848, 0.7447], ["O", 0.3887, 0.6431, 0.902], ["O", 0.7696, 0.138, 0.7496], ["Y", 0.9876, 0.6546, 0.9303], ["O", 0.3486, 0.3027, 0.8534], ["O", 0.0139, 0.0026, 0.8564], ["Y", 0.9492, 0.3081, 0.9402], ["Y", 0.7558, 0.6704, 0.7341], ["O", 0.8309, 0.3536, 0.837], ["O", 0.956, 0.4171, 0.7822], ["O", 0.7816, 0.8098, 0.6902], ["O", 0.6812, 0.4582, 0.8378], ["O", 0.9113, 0.149, 0.9018], ["Y", 0.6649, 0.6691, 0.9336], ["Y", 0.1329, 0.0872, 0.7807], ["O", 0.1868, 0.5052, 0.85], ["Y", 0.4962, 0.3518, 0.6762], ["O", 0.3597, 0.8086, 0.7091], ["O", 0.2442, 0.5351, 0.7531], ["O", 0.6598, 0.8541, 0.9643], ["O", 0.3245, 0.6709, 0.6449], ["O", 0.5924, 0.2177, 0.7933], ["Y", 0.3669, 0.8543, 0.9316], ["Y", 0.4265, 0.969, 0.8107], ["Y", 0.5883, 0.9187, 0.7321], ["O", 0.2975, 0.3531, 0.6996], ["Y", 0.4803, 0.1672, 0.7483], ["O", 0.7278, 0.6208, 0.7824], ["Y", 0.4007, 0.4674, 0.7407], ["O", 0.4325, 0.5333, 0.8104], ["O", 0.8496, 0.1616, 0.6413], ["B", 0.3227, 0.1355, 0.9326], ["O", 0.5098, 0.464, 0.9056], ["B", 0.7063, 0.3492, 0.8482], ["O", 0.7881, 0.5912, 0.9055], ["O", 0.892, 0.6274, 0.6998], ["B", 0.2408, 0.5781, 0.9043], ["O", 0.8331, 0.6733, 0.9632], ["O", 0.3676, 0.2791, 0.7666], ["B", 0.1381, 0.0022, 0.7236], ["B", 0.9734, 0.6124, 0.7214], ["B", 0.7165, 0.8716, 0.6738], ["O", 0.5239, 0.989, 0.9665], ["Y", 0.2316, 0.7427, 0.7504], ["O", 0.6845, 0.9673, 0.6872], ["Y", 0.7878, 0.1773, 0.7985], ["O", 0.0856, 0.2592, 0.7833], ["O", 0.5216, 0.1545, 0.7005], ["O", 0.9995, 0.5062, 0.9641], ["O", 0.3317, 0.1655, 0.647], ["O", 0.5008, 0.5106, 0.9649], ["B", 0.9424, 0.0312, 0.8342], ["O", 0.2485, 0.7263, 0.8031], ["Y", 0.6381, 0.7507, 0.8021], ["Y", 0.9602, 0.7939, 0.6659], ["Y", 0.2017, 0.487, 0.8008], ["O", 0.6877, 0.8329, 0.6443], ["Y", 0.2602, 0.0736, 0.866], ["O", 0.1796, 0.6654, 0.9035], ["Y", 0.0964, 0.1731, 0.6787], ["O", 0.9992, 0.9957, 0.6437], ["O", 0.7858, 0.1174, 0.9645], ["O", 0.6689, 0.3317, 0.6459], ["Y", 0.3506, 0.9508, 0.6758], ["O", 0.8798, 0.4007, 0.9055], ["O", 0.1406, 0.3189, 0.9646], ["O", 0.5221, 0.0192, 0.6441], ["O", 0.1668, 0.3421, 0.644], ["O", 0.914, 0.9627, 0.8071], ["O", 0.7843, 0.8476, 0.9025], ["O", 0.3366, 0.1835, 0.9617], ["Y", 0.161, 0.5118, 0.6739], ["O", 0.2898, 0.0839, 0.8144], ["Y", 0.3227, 0.3997, 0.9345], ["O", 0.3383, 0.6751, 0.9625], ["Y", 0.1767, 0.7116, 0.8523], ["O", 0.6731, 0.3313, 0.961], ["O", 0.2375, 0.1711, 0.9146], ["Y", 0.8559, 0.7378, 0.8673], ["O", 0.9804, 0.2827, 0.6945], ["O", 0.6212, 0.9521, 0.8133], ["O", 0.0607, 0.8499, 0.8973], ["O", 0.5203, 0.5079, 0.6443], ["O", 0.9993, 0.5036, 0.6443], ["B", 0.6495, 0.9823, 0.9531], ["Y", 0.8659, 0.5449, 0.8005], ["O", 0.9752, 0.6706, 0.7492], ["Y", 0.9994, 0.0079, 0.9176], ["O", 0.1361, 0.9575, 0.6946], ["Y", 0.4653, 0.3277, 0.812], ["O", 0.0626, 0.0712, 0.7305], ["O", 0.1585, 0.4301, 0.9085], ["O", 0.9822, 0.6904, 0.8358], ["O", 0.4408, 0.9499, 0.7616], ["O", 0.5874, 0.46, 0.7209], ["O", 0.3994, 0.084, 0.9188], ["Y", 0.4351, 0.5293, 0.863], ["O", 0.9941, 0.9976, 0.9637], ["Y", 0.6455, 0.3481, 0.9121], ["Y", 0.0027, 0.3231, 0.7427], ["O", 0.616, 0.9676, 0.922], ["O", 0.8887, 0.1244, 0.8408], ["O", 0.5878, 0.7292, 0.7495]]}, "definitions": "The barrier for holes is the channel's valence edge less the insulator's, and that for electrons is the insulator's conduction edge less the channel's. By our own rule, the glass's valence edge passes over one filled level for every 20 anions, which in oxides usually puts it 0.2 to 0.7 eV under the highest, and with nitrogen can put it further. Its conduction edge passes over up to as many empty levels that are spread over fewer than ten atoms.", "run_times": ["r²SCAN and HSE06 on the channel's crystal (8 atoms): 8 s on 16 vCPUs (Intel Xeon).", "melt, quench and vibrations of the glass with PET-MAD, 6 runs (100 atoms): 907 to 968 s each on 4 vCPUs (Intel Xeon).", "r²SCAN relaxation of the glass in the DFT code, 6 runs (100 atoms): 92 to 464 s each on 16 vCPUs (AMD EPYC, Intel Xeon).", "levels of the glass in the DFT code, once with HSE06 and twice with dielectric-dependent PBE0, 6 runs (100 atoms): 196 to 310 s each on 16 vCPUs (AMD EPYC, Intel Xeon).", "melt and quench of the insulator on the channel with PET-MAD, 10 runs (280 atoms): 703 to 1,833 s each on 16 vCPUs (AMD EPYC).", "r²SCAN relaxation of the stack in the DFT code, 10 runs (376 atoms): 178 to 495 s each on 16 vCPUs (AMD EPYC, Intel Xeon)."]}